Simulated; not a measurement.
{"formula": "Ba2Cu6As5", "space_group": "I4/mmm", "property": "plasma frequency and Fermi velocity", "method": {"name": "r²SCAN", "program": "The DFT code and BoltzTraP2 26.3.1", "known_error": "In our tests on 28 metals, its plasma frequencies missed the measured ones by 13% in the median and were mostly too high, most of all in the magnets Fe and FeSn, at 1.7 and 2.6 times the measured."}, "notes": ["BoltzTraP2 interpolated the bands from 572 irreducible k-points. The sums over the Fermi surface are at 300 K, without spin–orbit coupling. The plasma frequency is Drude's, unscreened. All electrons are taken to have one mean free path λ, which isn't calculated. Correlations that make electrons heavier are left out."], "structure": {"cell": {"a": 4.131, "c": 29.888}, "sites": [["Ba", "4e", 0, 0, 0.148], ["Cu", "4d", 0, 0.5, 0.25], ["Cu", "8g", 0, 0.5, 0.0464], ["As", "2a", 0, 0, 0], ["As", "4e", 0, 0, 0.293], ["As", "4e", 0, 0, 0.4118]], "relaxed_in": "r²SCAN", "starting_structure": "a calculated one, made by putting other elements into a structure from the Materials Project or the Crystallography Open Database and relaxing it with the learned potential PET-OMat"}, "values": {"plasma_frequency_eV": 4.08, "rms_fermi_velocity_1e5_m_per_s": 5.49, "resistivity_times_mean_free_path_1e-16_ohm_m2": 16.7, "lowest_plasma_frequency_eV": 2.47, "highest_plasma_frequency_eV": 4.68, "resistivity_times_mean_free_path_along_best_axis_1e-16_ohm_m2": 12.9, "resistivity_times_mean_free_path_along_worst_axis_1e-16_ohm_m2": 40.5}, "ground_state": {"method": "r²SCAN", "program": "dft", "energy_above_hull_meV_per_atom": 25, "magnetic_order": "none"}, "notes_on_the_results": {"notes": ["The plasma frequency is 4.68 eV in the ab plane and 2.47 along c, with a root mean square of 4.08. On their own k-mesh, these sums have 0.42 states per eV and atom at the Fermi level.", "The resistivity times λ is 12.9 × 10⁻¹⁶ Ω m² in the ab plane and 40.5 along c, with a harmonic mean of 16.7."]}, "run_times": {"this_property": ["r²SCAN single point with band energies (13 atoms, 200 k-points, bands at 40 k-points): 32 s on 4 vCPUs (Intel Xeon).", "r²SCAN single point with band energies, 6 runs (13 atoms, 200 k-points): from 11 s (bands at 106 k-points) to 33 s (bands at 320 k-points) on 16 vCPUs (AMD EPYC), summing to 2.5 min.", "BoltzTraP2, band interpolation and Boltzmann transport, 4 runs (13 atoms): from 3 s (7 bands, 40 irreducible k-points) to 5 s (8 bands, 218 irreducible k-points) on 4 vCPUs (Intel Xeon), summing to 15 s.", "Together these used 43 vCPU-minutes."]}}